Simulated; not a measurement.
{"formula": "Hf2VRu5B2", "space_group": "P4/mbm", "property": "electric field gradients and quadrupole couplings", "method": {"name": "r²SCAN", "program": "dft", "known_error": "In our tests on 74 crystals, 83 quadrupole couplings of various elements lay typically 10% from the measured ones, and within 25% four times in five, though small ones can be far off."}, "notes": ["The gradients are for atoms at rest. Vzz is the tensor's principal value of largest size. A coupling is the size of eQVzz/h, for the isotope's tabulated quadrupole moment Q (Stone, IAEA, INDC(NDS)-0833, 2021). A site's number counts its element's sites in the structure's order.", "Spin–orbit coupling is left out, which can move the gradients at and beside Hf. In our tests it moved some heavy elements' by next to nothing, and Bi's in Bi₂Se₃ by over half."], "caution": "Some of these results are doubtful; see the notes after them.", "structure": {"cell": {"a": 9.287, "c": 3.045}, "sites": [["Hf", "4g", 0.1758, 0.6758, 0], ["V", "2a", 0, 0, 0], ["Ru", "2c", 0, 0.5, 0.5], ["Ru", "8j", 0.0694, 0.2131, 0.5], ["B", "4g", 0.3767, 0.8767, 0]], "relaxed_in": "r²SCAN", "starting_structure": "a calculated one from the Alexandria database"}, "values": {"sites": {"Hf": {"Vzz_1e21_V_per_m2": -8.87, "asymmetry": 0.79, "isotope": "177Hf", "quadrupole_coupling_size_MHz": 723, "highest_NQR_line_MHz": 145}, "V": {"Vzz_1e21_V_per_m2": -0.62, "asymmetry": 0.0, "isotope": "51V", "quadrupole_coupling_size_MHz": 0.784, "highest_NQR_line_MHz": 0.168}, "Ru1": {"Vzz_1e21_V_per_m2": -6.81, "asymmetry": 0.9, "isotope": "101Ru", "quadrupole_coupling_size_MHz": 75.8, "highest_NQR_line_MHz": 20.4}, "Ru2": {"Vzz_1e21_V_per_m2": -2.98, "asymmetry": 0.49, "isotope": "101Ru", "quadrupole_coupling_size_MHz": 33.1, "highest_NQR_line_MHz": 9.51}, "B": {"Vzz_1e21_V_per_m2": -0.03}}}, "ground_state": {"method": "r²SCAN", "program": "dft", "energy_above_hull_meV_per_atom": 0, "magnetic_order": "none"}, "notes_on_the_results": {"notes": ["By Löwdin's projections, B's p orbital along the axis of Vzz holds 0.84 electrons, and the two across it 0.89 each on average. These counts move charge from anions to cations, so they compare only between sites with like neighbours, and to about 0.03 electron. In our tests an imbalance of under 0.2 electron followed the gradient poorly.", "At Hf, V, Ru1 and Ru2, a coarser mesh of k-points may change the gradient by up to a quarter, or by 0.04 × 10²¹ V/m² where it is small.", "At B the asymmetry comes out as 0.75, with Vzz along c, and 11B's coupling and highest NQR line as 0.029 and 0.016 MHz. Only Vzz is given as a value, and it shows only that the gradient is near zero, since in a metal so small a one may be mostly the k-mesh's noise.", "Where the asymmetry is near 1, Vzz's sign and axis say little."]}, "run_times": {"this_property": ["r²SCAN single point with electric field gradients, 2 runs (20 atoms): 20 s (700 k-points) and 39 s (320 k-points) on 16 vCPUs.", "r²SCAN single point (20 atoms, 320 k-points): 14 s on 16 vCPUs (AMD EPYC).", "Together these used 19 vCPU-minutes."]}}